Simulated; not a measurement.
{"formula": "C14H26N2O12Zn", "space_group": "P-1", "property": "Seebeck coefficient against doping and temperature", "of": {"carriers": "holes"}, "method": {"name": "Boltzmann equation at a constant relaxation time, on HSE06's bands with spin–orbit coupling, as our own script fitted them to its levels and r²SCAN's", "program": "The DFT code and BoltzTraP2 26.3.1", "known_error": "In our only tests with gaps over 1 eV in r²SCAN, on three oxides and TiCoSb, whose gaps reach 2.2 eV, it fell short of all 14 measured coefficients, typically by a third."}, "notes": ["BoltzTraP2 interpolated the bands from 122 k-points that symmetry leaves distinct, and misses further points near the edges by about 2 meV.", "Each mass is that of one parabolic band with as many holes and the same conductivity or Seebeck coefficient.", "The values without an axis are for grains of all orientations side by side. In so low a symmetry the axes are the conductivity's principal ones, which are found anew at each doping and temperature.", "While one sign of carrier conducts, the coefficient depends on how the relaxation time changes with energy, and not on its length. The second set of values has scattering in proportion to the density of states, which in doped crystals missed measurements by more, nearly always falling short, and sometimes had the wrong sign.", "Doping only moves the Fermi level in the static crystal's bands, which is crude at 10²¹ per cm³. Phonon drag and polarons are left out, and whether the crystal can be so doped or so heated isn't calculated.", "The remaining notes are on the crystal's structure and ground state.", "The gap in r²SCAN+rVV10 is typically 20 to 30% too narrow, by our tests."], "caution": "Some of these results are doubtful; see the notes after them.", "values": {"net_doping_per_cm3": [1e+18, 1e+19, 1e+20, 1e+21], "seebeck_coefficient_microvolt_per_K": {"300 K": [736, 538, 340, 145], "600 K": [806, 608, 410, 214], "900 K": [857, 658, 460, 265]}, "seebeck_coefficient_with_scattering_by_density_of_states_microvolt_per_K": {"300 K": [696, 498, 300, 111], "600 K": [789, 591, 393, 201], "900 K": [860, 662, 464, 273]}, "seebeck_coefficient_by_axis_microvolt_per_K": {"best conducting": {"300 K": [737, 539, 341, 145], "600 K": [805, 607, 409, 212], "900 K": [852, 654, 456, 260]}, "second": {"300 K": [733, 534, 336, 142], "600 K": [803, 604, 406, 210], "900 K": [857, 659, 461, 267]}, "third": {"300 K": [738, 540, 342, 147], "600 K": [817, 619, 421, 226], "900 K": [872, 674, 476, 280]}}, "conductivity_over_relaxation_time_1e18_per_ohm_m_s": {"300 K": [0.0013, 0.013, 0.13, 1.0], "600 K": [0.00067, 0.0067, 0.066, 0.59], "900 K": [0.0005, 0.005, 0.049, 0.47]}, "conductivity_over_relaxation_time_by_axis_1e18_per_ohm_m_s": {"best conducting": {"300 K": [0.0024, 0.024, 0.24, 1.9], "600 K": [0.0013, 0.013, 0.12, 1.1], "900 K": [0.00092, 0.0092, 0.092, 0.86]}, "second": {"300 K": [0.00089, 0.0089, 0.086, 0.67], "600 K": [0.00044, 0.0044, 0.044, 0.39], "900 K": [0.00033, 0.0033, 0.032, 0.31]}, "third": {"300 K": [0.00057, 0.0057, 0.056, 0.44], "600 K": [0.00031, 0.0031, 0.03, 0.28], "900 K": [0.00024, 0.0024, 0.024, 0.23]}}, "fermi_level_below_the_valence_band_top_eV": {"300 K": [-0.18, -0.12, -0.06, 0.0], "600 K": [-0.41, -0.29, -0.17, -0.05], "900 K": [-0.66, -0.48, -0.3, -0.11]}, "conductivity_mass_in_electron_masses": {"300 K": [22, 22, 22, 28], "600 K": [42, 42, 43, 48], "900 K": [57, 57, 57, 60]}, "seebeck_mass_in_electron_masses": {"300 K": [6.6, 6.6, 6.5, 5.8], "600 K": [5.6, 5.6, 5.6, 5.4], "900 K": [5.5, 5.5, 5.5, 5.5]}, "highest_power_factor_over_relaxation_time_1e10_W_per_m_K2_s": {"300 K": 2.3, "600 K": 2.7, "900 K": 3.3}, "doping_at_that_power_factor_per_cm3": {"300 K": 5e+20, "600 K": 1e+21, "900 K": 1e+21}, "seebeck_coefficient_at_that_power_factor_microvolt_per_K": {"300 K": 196, "600 K": 214, "900 K": 265}, "gap_of_these_bands_eV": 4.22}, "structure": {"cell": {"a": 6.74, "b": 7.759, "c": 9.667, "alpha": 79.62, "beta": 86.19, "gamma": 71.97}, "sites": [["N", "2i", 0.0388, 0.8066, 0.188], ["H", "2i", 0.0759, -0.0158, 0.6957], ["H", "2i", 0.1064, 0.1851, 0.4752], ["H", "2i", 0.1223, 0.357, 0.299], ["H", "2i", 0.145, 0.5798, 0.0892], ["H", "2i", 0.2412, 0.0893, 0.1724], ["H", "2i", 0.2418, 0.1961, 0.0182], ["H", "2i", 0.3093, 0.7663, 0.8671], ["H", "2i", 0.3996, 0.8166, 0.997], ["H", "2i", 0.3815, 0.3817, 0.8395], ["H", "2i", 0.4022, 0.9058, 0.4069], ["H", "2i", 0.4176, 0.3694, 0.6092], ["H", "2i", 0.4463, 0.1739, 0.8128], ["H", "2i", 0.5016, 0.0537, 0.3318], ["Zn", "1a", 0, 0, 0], ["C", "2i", 0.0081, 0.5638, 0.4348], ["C", "2i", 0.0293, 0.1317, 0.6916], ["C", "2i", 0.047, 0.2465, 0.5676], ["C", "2i", 0.0787, 0.5009, 0.3082], ["C", "2i", 0.0923, 0.6254, 0.1888], ["C", "2i", 0.3972, 0.6462, 0.6458], ["C", "2i", 0.4527, 0.4946, 0.5625], ["O", "2i", 0.1497, 0.1591, 0.0936], ["O", "2i", 0.2923, 0.8652, 0.9237], ["O", "2i", 0.3512, 0.6036, 0.774], ["O", "2i", 0.4005, 0.8045, 0.5879], ["O", "2i", 0.4038, 0.2521, 0.8855], ["O", "2i", 0.4225, 0.9728, 0.3131]], "relaxed_in": "r²SCAN+rVV10", "starting_structure": "a measured one from the Crystallography Open Database"}, "ground_state": {"method": "r²SCAN+rVV10", "program": "dft", "energy_above_hull_meV_per_atom": 115, "magnetic_order": "none"}, "notes_on_the_results": {"notes": ["The holes are so heavy that they may hop rather than move in bands, which the calculation assumes.", "The bands are r²SCAN's, corrected by a fit to HSE06's own levels at 60 k-points. Near the edges the fit misses a point that is left out of it by about 25 meV, on average.", "The bands have a gap of 4.22 eV, against a gap of 2.88 eV in r²SCAN with spin–orbit coupling.", "Within 0.3 eV of their top, the valence bands have maxima at the zone-boundary point k = (0.5, 0, 0.5) (one valley), at a point near k = (0.27, −0.1, 0.29) (2 valleys, 0.06 eV lower), at Γ (one valley, 0.11 eV lower), at the zone-boundary point k = (0.5, 0.5, 0) (one valley, 0.21 eV lower) and further off at other points. Here k is in the reciprocal axes of the conventional cell. Near the valence band's top the fit misses one of HSE06's own levels by 83 meV, so a valley there may be only the fit's, and the holes' masses and coefficients may be well off. Valleys with a barrier of under 15 meV between them count as one.", "The highest power factor is sought among the dopings of 10¹⁷ to 10²¹ per cm³ that give the coefficient the carriers' own sign, and leave the Fermi level within 0.5 eV of the gap. At 600 and 900 K it is still rising at one of those limits.", "The remaining notes are on the crystal's structure and ground state.", "Its volume ends 6% smaller than in the measured structure from which it began. The calculation leaves out thermal and zero-point expansion."]}, "run_times": {"this_property": ["r²SCAN single point, 2 runs (55 atoms): 9 s (24 k-points) and 21 s (90 k-points) on 16 vCPUs (AMD EPYC).", "r²SCAN single point with band energies, 2 runs (55 atoms, 24 k-points): 17 s (bands at 59 k-points) and 23 s (bands at 107 k-points) on 16 vCPUs (AMD EPYC).", "r²SCAN+SOC single point with band energies, 5 runs (55 atoms, 24 k-points): from 25 s (bands at 6 k-points) to 74 s (bands at 50 k-points) on 16 vCPUs (Intel Xeon), summing to 4.6 min.", "Gaussian-process model of a hybrid's correction to the bands, 5 runs: 2 to 3 s each on 4 vCPUs, summing to 12 s.", "HSE06+SOC single point with band energies, 5 runs (55 atoms, 8 k-points, light settings): from 89 s (bands at 12 k-points) to 4.1 min (bands at 9 k-points) on 32 vCPUs (Intel Xeon), summing to 11 min.", "BoltzTraP2, band interpolation and Boltzmann transport (55 atoms, 16 bands, 122 irreducible k-points): 3 s on 4 vCPUs (AMD EPYC).", "BoltzTraP2, band interpolation and search for valleys (55 atoms, 16 bands, 122 irreducible k-points): 2 s on 4 vCPUs (AMD EPYC).", "Together these used 7.7 vCPU-hours."]}}